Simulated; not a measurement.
{"formula": "GeSe2", "space_group": "I-42d", "property": "a dopant's or impurity's charge states, levels and formation energy", "of": {"defect": "interstitial Mn"}, "series": ["Guests between the atoms in GeSe2 (I-42d)", "Mn between the atoms in different crystals"], "results": {"r²SCAN+rVV10": {"method": {"name": "r²SCAN+rVV10 supercell at one k-point, searched from several starting structures in PBEsol, corrected for its size, and set against HSE06's band edges, with the energies of the states that are stable or nearly so from a larger supercell of 96 atoms", "program": "VASP 6.6.1 for the supercells and the alignment of the band edges, and our DFT code for the host's permittivities, gap in HSE06 and competing phases, with our own scripts for the search, the relaxations and the size correction", "known_error": "As it's run here, against 10 measured levels of interstitials (all in Si or Ge), this method was 0.08 eV off on average, or 7% of the gap (18% at worst), where guessing mid-gap is 27% off. Any that it didn't find in the gap (2) count as at its edge. That passed our mark. The tests of the method as it's run here weren't blind: the calculation, and our rules for which values count, were refined after results on those cases had been seen, though nothing was fitted to them. Formation energies were checked only for 8 interstitial 3d metals in Si, and were 0.43 eV (16%) from measured ones on average, and mostly too low.", "formation_energies": "They are VASP's, all lowered by 0.02 eV, which is our DFT code's difference from it on single points at a charge of +2, each with its own elements. That is because VASP's PAW files here are lighter."}, "values": {"host_band_gap_in_HSE06_eV": 2.38, "stable_charges": [2, 0, -2, -3], "further_charges_may_be_stable": true, "transition_levels": [{"charges": "+2/0", "above_valence_band_eV": 1.3, "below_conduction_band_eV": 1.07}, {"charges": "0/-2", "above_valence_band_eV": 1.95, "below_conduction_band_eV": 0.43}, {"charges": "-2/-3", "above_valence_band_eV": 2.31, "below_conduction_band_eV": 0.06}], "formation_energy_with_fermi_level_at_valence_band_top_eV": {"+2": -0.97, "+1": 0.41, "0": 1.64, "-1": 3.6, "-2": 5.54, "-3": 7.85}, "formation_energy_with_fermi_level_in_mid_gap_eV": 1.41, "growth_for_these_energies": {"favours_the_defect": "most", "chemical_potentials_from_elements_at_0_K_eV": {"Mn": -1.57}, "in_equilibrium_with": ["solid GeSe from Alexandria", "solid MnSe from the Materials Project"]}, "unpaired_electrons": {"+2": 5, "0": 5, "-2": 5, "-3": 4}, "capture_of_a_carrier": {"charge_before": 0, "captures": "hole", "zero_phonon_line_eV": 1.24, "relaxation_energy_eV": 0.77, "mean_phonon_energy_meV": null, "huang_rhys_factor": null, "classical_barrier_to_nonradiative_capture_eV": null, "emission_peak_if_radiative_eV": null, "emission_width_at_300_K_eV": null}}, "bader_charges": {"method": "Bader's partition of r²SCAN+rVV10's density in our DFT code, on VASP's structures and spins, in units of e. They are usually much smaller than formal charges.", "by_the_cell's_charge": {"+2": {"guest": 1.15, "nearest_neighbours": [{"element": "Se", "count": 4, "mean_charge": -0.62, "in_the_perfect_crystal": -0.5}]}, "0": {"guest": 1.1, "nearest_neighbours": [{"element": "Ge", "count": 1, "mean_charge": 0.6, "in_the_perfect_crystal": 1.01}, {"element": "Se", "count": 4, "mean_charge": -0.64, "in_the_perfect_crystal": -0.5}]}, "−2": {"guest": 1.06, "nearest_neighbours": [{"element": "Ge", "count": 1, "mean_charge": 0.58, "in_the_perfect_crystal": 1.01}, {"element": "Se", "count": 4, "mean_charge": -0.68, "in_the_perfect_crystal": -0.5}]}, "−3": {"guest": 0.99, "nearest_neighbours": [{"element": "Ge", "count": 1, "mean_charge": 0.6, "in_the_perfect_crystal": 1.01}, {"element": "Se", "count": 4, "mean_charge": -0.69, "in_the_perfect_crystal": -0.5}]}}}, "second_code": {"method": "Our DFT code repeated the stable states in r²SCAN+rVV10 as single points on VASP's structures and spins, with its own PAW files and its own energies of the elements. It then searched each for a lower electronic state, with the spin free and the atoms held. The structures, the band edges, any change in a larger supercell and any hydrogen-like estimate are taken from the first calculation, so those aren't checked.", "levels_above_valence_band": {"(+2/0)": {"VASP_eV": 1.3, "dft_eV": 1.31, "difference_as_percent_of_the_gap": 0.2}, "(0/−2)": {"VASP_eV": 1.95, "dft_eV": 1.95, "difference_as_percent_of_the_gap": 0.0}, "(−2/−3)": {"VASP_eV": 2.31, "dft_eV": 2.28, "difference_as_percent_of_the_gap": -1.3}}, "formation_energy_from_the_elements_in_mid_gap": {"VASP_eV": -0.14, "dft_eV": -0.16, "difference_as_percent": -14.4}, "search_by_charge": {"+2": "It found no state more than 0.05 eV lower.", "0": "It found no state more than 0.05 eV lower.", "−2": "It found no state more than 0.05 eV lower.", "−3": "It found no state more than 0.05 eV lower."}}}, "HSE06": {"method": {"name": "HSE06 supercell at one k-point, with the atoms relaxed from where r²SCAN+rVV10 left them after a search in PBEsol, and also from where the other hybrid did, and corrected for its size, with r²SCAN+rVV10's changes of energy in a larger supercell of 96 atoms", "program": "Our DFT code, after the semilocal runs in VASP 6.6.1, with our own scripts for the search, the relaxations and the size correction", "known_error": "As it's run here, against 9 measured levels of interstitials (all in Si or Ge), this method was 0.13 eV off on average, or 12% of the gap (28% at worst), where guessing mid-gap is 26% off. Any that it didn't find in the gap (2) count as at its edge. That missed our pass mark, since it lacked over a fifth of the levels. It gave no value for 1 more. The tests of the method as it's run here weren't blind: the calculation, and our rules for which values count, were refined after results on those cases had been seen, though nothing was fitted to them."}, "values": {"host_band_gap_eV": 2.44, "stable_charges": [2, 0, -2], "further_charges_may_be_stable": true, "transition_levels": [{"charges": "+2/0", "below_conduction_band_eV": 1.02}, {"charges": "0/-2", "above_valence_band_eV": 2.08, "below_conduction_band_eV": 0.37}]}}, "DD-RSH-CAM": {"method": {"name": "DD-RSH-CAM supercell at one k-point, with the atoms relaxed from where r²SCAN+rVV10 left them after a search in PBEsol, and also from where the other hybrid did, and corrected for its size, with r²SCAN+rVV10's changes of energy in a larger supercell of 96 atoms", "program": "Our DFT code, after the semilocal runs in VASP 6.6.1, with our own scripts for the search, the relaxations and the size correction", "known_error": "As it's run here, against 9 measured levels of interstitials (all in Si or Ge), this method was 0.23 eV off on average, or 20% of the gap (54% at worst), and mostly too high, where guessing mid-gap is 26% off. Any that it didn't find in the gap (2) count as at its edge. That missed our pass mark, since it lacked over a fifth of the levels. It gave no value for 1 more. The tests of the method as it's run here weren't blind: the calculation, and our rules for which values count, were refined after results on those cases had been seen, though nothing was fitted to them."}, "values": {"host_band_gap_eV": 2.85, "stable_charges": [2, 0, -2], "further_charges_may_be_stable": true, "transition_levels": [{"charges": "+2/0", "above_valence_band_eV": 1.7, "below_conduction_band_eV": 1.15}, {"charges": "0/-2", "above_valence_band_eV": 2.35, "below_conduction_band_eV": 0.5}]}}}, "formation_energy_from_the_elements_in_mid_gap": {"about": "The guest comes from its element at 0 K, and any atom that it replaces returns to its own, so no compound limits their chemical potentials. The Fermi level is in the middle of HSE06's gap, and each method has its own lowest charge there. The elements have r²SCAN's structures and magnetic orders in each method, but for weak moments and moves worth under 0.05 eV, and any change that r²SCAN found in a larger supercell is added in each. Unless it's noted otherwise, the r²SCAN and rev-vdW-DF2 values are VASP's, shifted by our DFT code's difference from it on single points in r²SCAN. The HSE06 value comes from the same code and supercells as its levels, with no dispersion forces. The rev-vdW-DF2 value comes from single points in VASP on r²SCAN's structures and spins, at each charge within 0.5 eV of the lowest in r²SCAN. HSE06's and rev-vdW-DF2's formation energies haven't been checked against measurements. The charge in mid-gap is +2 in r²SCAN+rVV10, +2 in HSE06, +1 in rev-vdW-DF2. HSE06's value rests on elemental Mn, and a hybrid is poorly suited to a magnetic metal.", "r²SCAN+rVV10": {"program": "VASP, shifted towards our DFT code", "charge": 2, "energy_eV": -0.16}, "HSE06": {"program": "our DFT code", "charge": 2, "energy_eV": -0.81, "by_charge_with_fermi_level_at_valence_band_top_eV": {"+2": -3.26, "0": -0.4, "−2": 3.75}}, "rev-vdW-DF2": {"program": "VASP, shifted towards our DFT code", "charge": 1, "energy_eV": 0.31}, "agreement": {"on_the_sign": "they disagree", "spread_eV": 1.12, "spread_as_percent_of_the_mean_size": 262}}, "explaining_quantities": {"about": "These are for the first supercell, and the charges that came out stable, except those whose energy is only an estimate. Each functional relaxes from the last one's structure, and stops once it's predicted to gain under 8 meV more (16 in r²SCAN, after its first step), so distances may be a few hundredths of an Å off its own minimum, or still the last one's. One k-point can split bonds that should be equal, by as much as 6% for a soft centre in a narrow gap, and so a splitting of that size doesn't show a real distortion. A guest's move off its site may be false too. Orbitals are Kohn–Sham ones at the supercell's one k-point, which misses the band edges, and count from that functional's own valence-band top with no correction for the cell's charge, so they aren't transition levels. The nearest atoms needn't all be bonded.", "host_band_edges_on_r²SCAN+rVV10's_structure_with_the_mean_potentials_aligned": {"r²SCAN+rVV10": {"valence_band_top_eV": 0.0, "conduction_band_bottom_eV": 1.8}, "HSE06": {"valence_band_top_eV": -0.28, "conduction_band_bottom_eV": 2.09}}, "host_static_permittivity_in_r²SCAN_principal_values": [9.4, 9.4, 10.5], "r²SCAN+rVV10": {"moments_and_shares": "within VASP's atomic spheres", "by_charge": {"+2": {"nearest_atoms_Å": {"Se": [2.55, 2.56, 2.56, 2.56]}, "largest_move_of_a_host_atom_Å": 0.23, "the_cell's_moment_μB": 5, "moment_on_the_guest_μB": 4.38, "highest_filled_orbital": {"eV": -0.18, "percent_on_the_guest": 1}, "lowest_empty_orbital": {"eV": 1.59, "percent_on_the_guest": 46}}, "0": {"nearest_atoms_Å": {"Se": [2.49, 2.59, 2.62, 2.64], "Ge": [2.73]}, "largest_move_of_a_host_atom_Å": 0.78, "the_cell's_moment_μB": 5, "moment_on_the_guest_μB": 4.29, "highest_filled_orbital": {"eV": 0.5, "percent_on_the_guest": 10}, "lowest_empty_orbital": {"eV": 1.77, "percent_on_the_guest": 21}}, "-2": {"nearest_atoms_Å": {"Se": [2.48, 2.52, 2.59, 2.71], "Ge": [2.64]}, "largest_move_of_a_host_atom_Å": 0.79, "the_cell's_moment_μB": 5, "moment_on_the_guest_μB": 4.24, "highest_filled_orbital": {"eV": 0.74, "percent_on_the_guest": 8}, "lowest_empty_orbital": {"eV": 1.92, "percent_on_the_guest": 8}}, "-3": {"nearest_atoms_Å": {"Se": [2.45, 2.48, 2.48, 2.69], "Ge": [2.51]}, "largest_move_of_a_host_atom_Å": 0.95, "the_cell's_moment_μB": 4, "moment_on_the_guest_μB": 3.97, "highest_filled_orbital": {"eV": 0.84, "percent_on_the_guest": 2}, "lowest_empty_orbital": {"eV": 1.46, "percent_on_the_guest": 8}}}}, "HSE06": {"moments_and_shares": "Hirshfeld's and Voronoi's, in our DFT code", "by_charge": {"+2": {"nearest_atoms_Å": {"Se": [2.58, 2.58, 2.58, 2.58]}, "largest_move_of_a_host_atom_Å": 0.24, "the_cell's_moment_μB": 5, "moment_on_the_guest_μB": 4.63, "highest_filled_orbital": {"eV": -0.21, "percent_on_the_guest": 0}, "lowest_empty_orbital": {"eV": 2.4, "percent_on_the_guest": 18}}, "0": {"nearest_atoms_Å": {"Se": [2.5, 2.61, 2.64, 2.66], "Ge": [2.77]}, "largest_move_of_a_host_atom_Å": 0.81, "the_cell's_moment_μB": 5, "moment_on_the_guest_μB": 4.52, "highest_filled_orbital": {"eV": 0.59, "percent_on_the_guest": 5}, "lowest_empty_orbital": {"eV": 2.46, "percent_on_the_guest": 9}}, "-2": {"nearest_atoms_Å": {"Se": [2.49, 2.52, 2.61, 2.73], "Ge": [2.72]}, "largest_move_of_a_host_atom_Å": 0.83, "the_cell's_moment_μB": 5, "moment_on_the_guest_μB": 4.48, "highest_filled_orbital": {"eV": 0.84, "percent_on_the_guest": 2}, "lowest_empty_orbital": {"eV": 2.6, "percent_on_the_guest": 3}}}}, "DD-RSH-CAM": {"moments_and_shares": "Hirshfeld's and Voronoi's, in our DFT code", "by_charge": {"+2": {"nearest_atoms_Å": {"Se": [2.61, 2.61, 2.61, 2.61]}, "largest_move_of_a_host_atom_Å": 0.26, "the_cell's_moment_μB": 5, "moment_on_the_guest_μB": 4.76, "highest_filled_orbital": {"eV": -0.22, "percent_on_the_guest": 0}, "lowest_empty_orbital": {"eV": 2.93, "percent_on_the_guest": 6}}, "0": {"nearest_atoms_Å": {"Se": [2.52, 2.64, 2.65, 2.73], "Ge": [2.86]}, "largest_move_of_a_host_atom_Å": 0.83, "the_cell's_moment_μB": 5, "moment_on_the_guest_μB": 4.7, "highest_filled_orbital": {"eV": 0.66, "percent_on_the_guest": 3}, "lowest_empty_orbital": {"eV": 2.96, "percent_on_the_guest": 4}}, "-2": {"nearest_atoms_Å": {"Se": [2.52, 2.55, 2.66, 2.72], "Ge": [2.82]}, "largest_move_of_a_host_atom_Å": 0.84, "the_cell's_moment_μB": 5, "moment_on_the_guest_μB": 4.68, "highest_filled_orbital": {"eV": 0.91, "percent_on_the_guest": 1}, "lowest_empty_orbital": {"eV": 3.01, "percent_on_the_guest": 3}}}}}, "structure": {"host": {"relaxed_in": "r²SCAN+rVV10", "relaxed_by": "our DFT code", "cell": {"a": 5.793, "c": 9.642}, "sites": [["Ge", "4a", 0, 0, 0], ["Se", "8d", 0.2477, 0.25, 0.125]], "starting_structure": "a calculated one from the Materials Project"}, "defect_in_r²SCAN+rVV10": {"supercell_vectors_Å": [[-11.586, 0.0, 0.0], [0.0, -11.586, 0.0], [-5.793, -5.793, 9.642]], "the_16_nearest_atoms_from_the_guest_by_charge_Å": {"+2": [["Se", 1.57, -1.48, -1.36], ["Se", -1.47, -1.56, 1.4], ["Se", 1.47, 1.56, 1.4], ["Se", -1.56, 1.5, -1.37], ["Ge", -0.04, -2.9, -2.5], ["Ge", -2.89, 0.07, 2.53], ["Ge", 2.9, -0.03, 2.54], ["Ge", 0.05, 2.93, -2.5], ["Ge", -2.91, -2.92, -0.03], ["Ge", 2.94, -2.91, 0.08], ["Ge", 2.9, 2.95, -0.02], ["Ge", -2.91, 2.94, 0.07], ["Se", -1.45, -1.39, -3.64], ["Se", 1.47, 1.44, -3.64], ["Se", 1.42, -1.46, 3.69], ["Se", -1.41, 1.48, 3.69]], "0": [["Se", -0.34, 2.43, -0.44], ["Se", -0.97, -1.15, 2.11], ["Se", 2.29, -1.22, -0.38], ["Se", -0.78, -1.02, -2.3], ["Ge", -2.57, 0.37, -0.85], ["Se", 2.21, 1.86, 2.28], ["Ge", -2.53, -2.67, 0.91], ["Ge", 0.6, 0.23, -3.76], ["Se", 2.13, 1.75, -2.72], ["Ge", 3.65, 0.4, -1.51], ["Ge", -1.95, 3.38, 0.95], ["Se", -0.88, -3.99, -0.19], ["Ge", 0.67, -2.55, 3.28], ["Se", -4.09, -1.54, -0.4], ["Se", -3.49, 1.83, 1.96], ["Ge", 3.66, -2.63, 1.02]], "-2": [["Se", 0.08, 2.46, 0.28], ["Se", 1.14, -0.69, -2.14], ["Se", 0.54, -1.03, 2.31], ["Ge", 2.46, 0.41, 0.87], ["Se", -2.45, -1.15, -0.09], ["Ge", 2.35, -2.4, -1.02], ["Ge", -0.91, 0.28, 3.61], ["Se", -2.37, 1.76, 2.42], ["Ge", 1.71, 3.33, -1.12], ["Se", 0.69, -3.86, -0.03], ["Se", -2.45, 1.98, -2.43], ["Ge", -3.82, 0.37, 1.18], ["Ge", -0.94, -2.58, -2.93], ["Se", 3.9, -1.5, 0.5], ["Se", 3.22, 1.8, -2.23], ["Se", 3.53, 1.89, 2.47]], "-3": [["Se", -1.0, -0.33, -2.21], ["Se", -0.71, -0.84, 2.22], ["Se", 2.48, 0.04, -0.13], ["Ge", 0.53, -2.44, -0.26], ["Se", -1.0, 2.46, 0.4], ["Ge", -2.42, -2.12, 1.26], ["Ge", 0.38, 1.12, -3.36], ["Se", -3.81, -0.48, 0.18], ["Se", 1.92, 2.56, -2.19], ["Ge", 3.35, -1.6, 1.24], ["Ge", 0.49, 3.86, -0.87], ["Se", -1.5, -3.74, -0.16], ["Se", 1.76, -3.28, 1.75], ["Se", 1.99, 2.47, 2.75], ["Se", 1.86, -3.35, -2.1], ["Ge", -2.65, 1.02, 3.36]]}}}, "notes": {"on all the methods": ["Charges from +3 to −3 were calculated, in a supercell of 48 atoms whose images lie 11.6 Å apart. There, at one mean-value k-point, away from Γ, VASP relaxed 198 defect structures with PBEsol, and then, with r²SCAN+rVV10, the best at each charge that the defect held. A relaxation stops, often at its first step in the second functional, once it is predicted to gain under 4 meV more in the first or 8 meV in the second (16 after its first step), and that gain is counted. One that runs out of steps may have up to 50 meV left. The size correction (after Kumagai and Oba) uses a static permittivity of 9.4 to 10.5 by axis. Of the structures in PBEsol, 132 began from random places, at charges of +2, +1, 0, −1, −2 and −3, and seven of these came to no usable end. An earlier best structure at each such charge was also relaxed further in PBEsol, towards a tolerance of 0.2 meV. Where PBEsol left other forms near the best there, the lowest few were relaxed in r²SCAN+rVV10 too. Last, three in PBEsol began from the best structure of a nearby charge. That stage, with its finds carried to nearby charges, lowered the first supercell's own state by 0.18 eV at 0, 0.19 eV at −1 and 0.75 eV at −3. Since the first supercell's size can decide between close structures, five more of them, at charges of +2, −2 and −3, were relaxed in r²SCAN+rVV10 in a larger one too. No clearly lower state came of that.", "Only its likeliest places and some random ones were calculated, so a lower one may have been missed.", "A guest that takes a host atom's site, and leaves that atom between the others, can count as this defect too, but the search often misses such forms. The values aren't compared with those of the two as separate defects, which may cost less.", "Only the nearest neighbours are listed, so longer bonds may be left out.", "Every value leaves out spin–orbit coupling, which in r²SCAN+rVV10 narrows the host's gap by 0.06 eV (4%).", "The host was relaxed with its symmetry kept. On a coarser k-mesh that both codes took, VASP's gap with the supercell's PAW files differs from our DFT code's in HSE06 by +0.000 eV (+0.0%), and in DD-RSH-CAM by −0.019 eV (−0.7%).", "DD-RSH-CAM's share of exact exchange comes from the electronic permittivity in r²SCAN, and wasn't made self-consistent. Fitted to the screening in the random-phase approximation on r²SCAN's bands, its inverse range is 1.19 Å⁻¹.", "The search can still miss a lower structure. In 91 settled defects of a random sample, twelve further random starting structures at each charge that they held lowered the least energy at some Fermi level by over 0.1 eV in 11, in r²SCAN's first supercell. The median of those falls was 0.4 eV (17% of the gap), and the largest 1.9 eV. Counting unstable charges too, 27 of 424 states fell by over 0.1 eV. This record's search had one more round than was tested there, and how often that still misses a structure wasn't measured.", "At a charge of 0 and −1, the search's last stage replaced its earlier state, for a gain of under 0.5 eV. That earlier state could still be the lower in a larger supercell or a hybrid.", "To scale any error here, 0.1 eV is 4.2% of this crystal's gap in HSE06. The tests and other runs of ours that the methods' notes cite mostly used earlier builds of the programs."], "on r²SCAN+rVV10": ["Aligned by the mean electrostatic potential, HSE06's valence-band top lies 0.28 eV below r²SCAN+rVV10's, and its conduction-band bottom 0.29 eV above r²SCAN+rVV10's, whose gap is 1.80 eV with the supercell's settings. Unless it is said below, a deep level stays put while those edges move, so its depth changes by that edge's shift.", "With r²SCAN+rVV10, VASP also relaxed the states that are stable or nearly so in a larger supercell, of 96 atoms whose images lie 15.1 Å apart, and corrected them likewise. That changed their energies by +0.03 eV at +2, +0.02 eV at +1, −0.04 eV at 0, +0.02 eV at −1, +0.08 eV at −2 and +0.26 eV at −3. The results include those changes, while the structures and the relaxation that follows a capture are the first cell's. Any other charge takes the change of the nearest one that was repeated. Counting from the valence-band top, the first cell alone gave (+2/0) at 1.34 eV; (0/−2) at 1.89 eV; (−2/−3) at 2.13 eV. A still larger cell might move (−2/−3) by up to as much again, either way.", "The level (+2/0) takes more than one electron at once, but there the charge +1 lies 0.07 eV higher, so near that a negative U isn't shown. The level (0/−2) takes more than one electron at once, but there the charge −1 lies 0.01 eV higher, so near that a negative U isn't shown.", "At a charge of +2, with five unpaired electrons and 97% of the atoms' spin on one Mn, it has 4 Se at 2.56 Å. At a charge of 0, with five unpaired electrons and 94% of the atoms' spin on one Mn, it has 4 Se at 2.49 to 2.64 Å and 1 Ge at 2.73 Å, and 2 Se atoms have moved 0.6 to 0.8 Å away from it. At a charge of −2, with five unpaired electrons and 94% of the atoms' spin on one Mn, it has 4 Se at 2.48 to 2.71 Å and 1 Ge at 2.64 Å, and 4 Se atoms have moved 0.6 to 0.8 Å off their sites. At a charge of −3, with four unpaired electrons and 89% of the atoms' spin on one Mn, it has 4 Se at 2.45 to 2.69 Å and 1 Ge at 2.51 Å, and one Ge atom has moved 1.0 Å off its site.", "From its element at 0 K, whatever else that would form, it costs 1.57 eV less.", "At a charge of 0 the defect can capture a hole from the valence-band top, which frees 1.24 eV. The atoms then move, by 17.3 amu^½ Å in mass-weighted distance, and give 0.77 eV to phonons, so the emission peaks at 0.46 eV. Of that relaxation, 0.05 eV is the correction for the cell's size, mostly for the ions' polarisation beyond it. The motion and its forces are only those within the cell. Any error in HSE06's gap passes into these energies. So this capture's relaxation probably includes a step from one well to another, which one pair of parabolas doesn't describe, and no phonon energy, Huang–Rhys factor, barrier or width is given. This capture is at the level (+1/0), 1.24 eV above the valence-band top and 1.14 eV below the conduction-band bottom. That isn't among the levels above, since the state at a charge of +1 misses being stable by 0.07 eV where it comes nearest. In that state, with four unpaired electrons and 91% of the atoms' spin on one Mn, it has 4 Se at 2.48 to 2.53 Å. This isn't the light of a transition within Mn's own d or f shells, which wasn't calculated. By these energies so much of what the capture frees goes to phonons that it would hardly give light, so its peak is only for information. In our tests of an earlier version of this method in GaN, emission peaks were 0.15 to 0.9 eV too low, or 4 to 26% of its gap.", "Where Mn has a partly filled d or f shell, its levels are less sure, since r²SCAN misplaces such a shell. That near the conduction-band bottom, and at so high a charge, (−2/−3) may not lie in the gap at all, given the error of the correction for the cell's size. The search stops at a charge of −3, though the defect may have room for more electrons. So a level may be missing, and the formation energy too high where the Fermi level is high.", "With the Fermi level less than 0.48 eV above the valence-band top its energy is below zero, so it would form until it had pushed the Fermi level back.", "The level (−2/−3) lies inside r²SCAN's own conduction band, and would leave the gap if it moved with that edge to HSE06's.", "The chemical potentials rest on energies at 0 K in r²SCAN+rVV10, by our DFT code, of the elements, the host and any competing phases, each relaxed within its symmetry and searched for lower magnetic states in small cells. Those phases were picked from lists of known and predicted crystals by earlier calculations and learned potentials' estimates, so one may have been missed. Unmeasured cells that seem to be only the host with a little of the guest weren't counted."], "on HSE06": ["Our DFT code then relaxed the perfect cell and seven of the defect's structures in HSE06, on the same lattice but without dispersion forces. The perfect cell's atoms moved by up to 0.02 Å, which gained 0.05 eV, and the defect's structures were given the same moves beforehand. The valence-band top and the gap of 2.44 eV are HSE06's by our DFT code for the crystal's own cell, whose atoms were relaxed likewise, but on a k-mesh and with its symmetry kept. That widened the gap by 0.07 eV.", "At each structure's end our DFT code searched for a lower electronic state, with the net spin free. The atoms were held in that search, so it can miss a state that is lower only once they have moved. For the states that count it found none more than 0.03 eV lower.", "At a charge of −3 the defect was also relaxed from the structure and spin that it has in DD-RSH-CAM, which gave no clearly lower state that it holds tightly.", "With r²SCAN+rVV10, VASP also relaxed the states that are stable or nearly so in a larger supercell, of 96 atoms whose images lie 15.1 Å apart, and corrected them likewise. That changed their energies by +0.03 eV at +2, +0.02 eV at +1, −0.04 eV at 0, +0.02 eV at −1, +0.08 eV at −2 and +0.26 eV at −3. HSE06 wasn't run in that cell, and its energies at those charges are given the same changes. A still larger cell might move a level by up to as much again, either way. Any other charge takes the change of the nearest one that was repeated.", "It takes more than one electron at once (negative U), and there the charge +1 lies 0.21 eV higher. (0/−2) lies 2.08 eV above the valence-band top and 0.37 eV below the conduction-band bottom. It takes more than one electron at once, but there the charge −1 lies 0.06 eV higher, so near that a negative U isn't shown.", "Counting from the valence-band top, the study from r²SCAN+rVV10's energies, in HSE06's gap of 2.38 eV on r²SCAN's structure, has (+2/0) at 1.30 eV; (0/−2) at 1.95 eV; (−2/−3) at 2.31 eV.", "At a charge of +2, with five unpaired electrons and 92% of the atoms' spin on one Mn, it has 4 Se at 2.58 Å. At a charge of 0, with five unpaired electrons and 90% of the atoms' spin on one Mn, it has 4 Se at 2.50 to 2.66 Å and 1 Ge at 2.77 Å, and 2 Se atoms have moved 0.7 to 0.8 Å away from it. At a charge of −2, with five unpaired electrons and 90% of the atoms' spin on one Mn, it has 4 Se at 2.49 to 2.73 Å and 1 Ge at 2.72 Å, and 4 Se atoms have moved 0.6 to 0.8 Å off their sites.", "The defect's own relaxation in HSE06 gained 0.02 eV at +2, 0.10 eV at +1, 0.03 eV at 0, 0.03 eV at −1, 0.06 eV at −2 and 0.11 eV at −3.", "The following capture's numbers are only for information, and aren't settled, since one of its two states isn't counted as stable. At a charge of +1 the defect can capture an electron from the conduction-band bottom, which frees 1.23 eV. Its luminescence isn't settled, since in one parabola the forces would account for under half of the relaxation within the cell (as where a bond forms or breaks, or more rarely where one k-point sets the two states' unlike orientations apart in energy), so these numbers are only for information. The atoms then move, by 17.0 amu^½ Å in mass-weighted distance, and give 0.86 eV to phonons, so the emission peaks at 0.37 eV. Of that relaxation, 0.05 eV is the correction for the cell's size, mostly for the ions' polarisation beyond it. The motion and its forces are only those within the cell. Any error in HSE06's gap passes into these energies. So this capture's relaxation may include a step from one well to another, which one pair of parabolas doesn't describe, and no phonon energy, Huang–Rhys factor, barrier or width is given. This capture is at the level (+1/0), 1.22 eV above the valence-band top and 1.23 eV below the conduction-band bottom. That isn't among the levels above, since the state at a charge of +1 misses being stable by 0.21 eV where it comes nearest. In that state, with four unpaired electrons and 84% of the atoms' spin on one Mn, it has 4 Se at 2.48 to 2.57 Å.", "Where Mn has a partly filled d or f shell, its levels are less sure, since its starting structures and spins come from semilocal functionals, and a hybrid too can misplace such a shell.", "HSE06 often makes so wide a gap too narrow, by a few tenths of an eV or, in the widest, by over 2 eV, so levels may lie further from one edge or both than is given, and one just inside the true gap may be missed.", "The search was cut short on the side of more negative charges, so one that isn't counted may be stable near the conduction band."], "on DD-RSH-CAM": ["Our DFT code then relaxed the perfect cell and seven of the defect's structures in DD-RSH-CAM, on the same lattice but without dispersion forces. The perfect cell's atoms moved by up to 0.02 Å, which gained 0.07 eV, and the defect's structures were given the same moves beforehand. The valence-band top and the gap of 2.85 eV are DD-RSH-CAM's by our DFT code for the crystal's own cell, whose atoms were relaxed likewise, but on a k-mesh and with its symmetry kept. That widened the gap by 0.09 eV. DD-RSH-CAM's share of exact exchange falls from 100% at short range to 14% at long range, which is the inverse of the crystal's electronic permittivity, and is half way between at 0.4 Å.", "At each structure's end our DFT code searched for a lower electronic state, with the net spin free. The atoms were held in that search, so it can miss a state that is lower only once they have moved. For the states that count it found none more than 0.03 eV lower.", "At a charge of −3 the defect was also relaxed from the structure and spin that it has in HSE06, which gave no clearly lower state that it holds tightly.", "With r²SCAN+rVV10, VASP also relaxed the states that are stable or nearly so in a larger supercell, of 96 atoms whose images lie 15.1 Å apart, and corrected them likewise. That changed their energies by +0.03 eV at +2, +0.02 eV at +1, −0.04 eV at 0, +0.02 eV at −1, +0.08 eV at −2 and +0.26 eV at −3. DD-RSH-CAM wasn't run in that cell, and its energies at those charges are given the same changes. A still larger cell might move a level by up to as much again, either way. Any other charge takes the change of the nearest one that was repeated.", "As the Fermi level rises through the gap, the defect's charge goes from +2 to 0, then −2. (+2/0) lies 1.70 eV above the valence-band top and 1.15 eV below the conduction-band bottom. It takes more than one electron at once (negative U), and there the charge +1 lies 0.28 eV higher. (0/−2) lies 2.35 eV above the valence-band top and 0.50 eV below the conduction-band bottom. It takes more than one electron at once, but there the charge −1 lies 0.08 eV higher, so near that a negative U isn't shown.", "Counting from the valence-band top, the study from r²SCAN+rVV10's energies, in HSE06's gap of 2.4 eV, has (+2/0) at 1.30 eV; (0/−2) at 1.95 eV; (−2/−3) at 2.31 eV. That puts (+2/0) 1.07 eV, (0/−2) 0.43 eV and (−2/−3) 0.06 eV below HSE06's conduction-band bottom.", "At a charge of +2, with five unpaired electrons and 95% of the atoms' spin on one Mn, it has 4 Se at 2.61 Å. At a charge of 0, with five unpaired electrons and 94% of the atoms' spin on one Mn, it has 4 Se at 2.52 to 2.73 Å and 1 Ge at 2.86 Å, and 2 Se atoms have moved 0.7 to 0.8 Å away from it. At a charge of −2, with five unpaired electrons and 94% of the atoms' spin on one Mn, it has 4 Se at 2.52 to 2.72 Å and 1 Ge at 2.82 Å, and 4 Se atoms have moved 0.6 to 0.8 Å off their sites.", "The defect's own relaxation in DD-RSH-CAM gained 0.04 eV at +2, 0.23 eV at +1, 0.07 eV at 0, 0.08 eV at −1, 0.14 eV at −2 and 0.31 eV at −3.", "The following capture's numbers are only for information, and aren't settled, since one of its two states isn't counted as stable. Its luminescence isn't settled, since in one parabola the forces would account for under half of the relaxation within the cell (as where a bond forms or breaks, or more rarely where one k-point sets the two states' unlike orientations apart in energy), so these numbers are only for information. The atoms then move, by 16.6 amu^½ Å in mass-weighted distance, and give 0.89 eV to phonons, so the emission peaks at 0.54 eV. Of that relaxation, 0.05 eV is the correction for the cell's size, mostly for the ions' polarisation beyond it. The motion and its forces are only those within the cell. By the forces that set off that motion, the phonons' mean energy is 13 meV, and so the Huang–Rhys factor is 67. That makes the band 0.26 eV wide at half its height in the cold, and 0.51 eV at 300 K. The two states' parabolas cross 0.08 eV up, which is the classical barrier to capture without light. Any error in DD-RSH-CAM's gap passes into these energies. That isn't among the levels above, since the state at a charge of +1 misses being stable by 0.28 eV where it comes nearest. In that state, with four unpaired electrons and 83% of the atoms' spin on one Mn, it has 4 Se at 2.52 to 2.61 Å.", "Where Mn has a partly filled d or f shell, its levels are less sure, since its starting structures and spins come from semilocal functionals, and a hybrid too can misplace such a shell.", "The search was cut short on the side of more negative charges, so one that isn't counted may be stable near the conduction band."]}, "run_times": ["HSE06 single point, with a search for lower states, in our DFT code, 2 runs (48 to 49 atoms): 488 to 492 s each on 8 vCPUs (Intel Xeon).", "HSE06 relaxation, with a search for lower states, in our DFT code, 10 runs (48 to 49 atoms): 273 to 2,356 s each on 8 vCPUs (AMD EPYC, Intel Xeon).", "HSE06 band edges of the host in our DFT code, 2 runs (6 atoms): 10 to 18 s each on 16 vCPUs (AMD EPYC, Intel Xeon).", "HSE06 relaxation of the host's own cell in our DFT code (6 atoms): 11 s on 8 vCPUs (AMD EPYC).", "DD-RSH-CAM single point, with a search for lower states, in our DFT code, 2 runs (48 to 49 atoms): 411 to 1,505 s each on 8 vCPUs (AMD EPYC, Intel Xeon).", "DD-RSH-CAM relaxation, with a search for lower states, in our DFT code, 10 runs (48 to 49 atoms): 350 to 4,213 s each on 8 vCPUs (AMD EPYC, Intel Xeon).", "DD-RSH-CAM band edges of the host in our DFT code, 2 runs (6 atoms): 14 to 26 s each on 16 vCPUs (AMD EPYC, Intel Xeon).", "DD-RSH-CAM relaxation of the host's own cell in our DFT code (6 atoms): 17 s on 8 vCPUs (AMD EPYC).", "HSE06 single point of a reference in our DFT code (29 atoms): 716 s on 8 vCPUs (AMD EPYC).", "r²SCAN+rVV10 single point, with a search for lower states, in our DFT code, 5 runs (48 to 49 atoms): 55 to 357 s each on 8 vCPUs (AMD EPYC, Intel Xeon).", "r²SCAN+rVV10 single point of a reference in our DFT code (29 atoms): 79 s on 8 vCPUs (AMD EPYC)."]}